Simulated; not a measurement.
{"formula": "Li3Ba2US6", "space_group": "C2/m", "property": "orbital make-up of the electronic states", "method": {"name": "r²SCAN+rVV10, with Löwdin's projections of the states", "program": "our DFT code", "known_error": "In our tests on 61 crystals, our DFT code and VASP agreed within 0.05 eV on a centre and 1 point on a share nine times in ten, but another choice of orbitals often changes a share by 10 to 60% of itself, and typically moves a centre by 0.1 eV, or by 0.3 for an early metal's d and 0.7 for a metal's p."}, "notes": ["Our DFT code projects the states on free atoms' orbitals, made orthogonal by Löwdin's method, and our own script averages over energy, so counts and shares are approximate.", "A shell's centre is the mean energy of the middle 80% of its filled states, over all its element's atoms, and its marks are the means around their 10% and 90% points. Its count includes its share of the bonds, so a formally empty shell has one too.", "Energies are from the valence-band top, and states are counted down to −12 eV, or −17 for Ba 5p, U 6d and S 3p. A shell may have gaps between its marks, so its centre is a mean and needn't be a level. Weight in a distant band can pull a mark far out, and the centre too.", "In reality the 5f states of U are much changed by spin–orbit coupling and by correlation, which are left out, so their figures are only a rough guide.", "The shares of the highest filled and the lowest empty state are means over any states that are degenerate with them. Those within 0.3 eV can differ, since a flatter band nearby can outweigh that state.", "The rest of the states lies in shells that aren't named, such as most elements' outer s, or in no orbital, as between the atoms. Most metals' empty p shells aren't projected on, so their neighbours' counts and shares take in part of that weight.", "The empty d shell of Ba is projected on for the shares, and not for the counts.", "The d shells of Ba and U are wide enough to take in part of the neighbours' states, so their weight in the filled states can be too high.", "These states are calculated without spin–orbit coupling, which would split Ba 5p.", "The remaining notes are on the crystal's structure and ground state.", "A partly filled 5f shell has several states in r²SCAN, and a calculation can end in one that is up to 0.1 eV per atom above the lowest, with another gap and another ranking of the magnetic orders.", "The ground state's moments on uranium are the spins alone, without the orbital moments that spin–orbit coupling brings. The real moments on uranium, and their order, may be quite different, or they may vanish.", "r²SCAN puts the filled 5f levels of uranium too high and the empty ones too low, so the real gap may be much wider than r²SCAN's.", "With spin–orbit coupling a gap in r²SCAN+rVV10 is usually too narrow, so it needn't be nearer the real one than the gap without.", "r²SCAN+rVV10 can choose the wrong magnetic order, or give one to a crystal that really has none."], "values": {"filled_shells": {"Ba 5p": {"electrons_per_atom": 6.0, "centre_eV": -12.37, "lower_mark_eV": -13.0, "upper_mark_eV": -11.0}, "U 6d": {"electrons_per_atom": 2.8, "centre_eV": null, "lower_mark_eV": null, "upper_mark_eV": -2.0}, "U 5f": {"electrons_per_atom": 2.8, "centre_eV": -0.86, "lower_mark_eV": -2.1, "upper_mark_eV": 0.0}, "S 3p": {"electrons_per_atom": 5.0, "centre_eV": -1.92, "lower_mark_eV": -3.1, "upper_mark_eV": -0.9}}, "shares_within_0.3_eV_of_the_valence_band_top_percent": {"U 5f": 99, "S 3p": 1}, "shares_within_0.3_eV_of_the_conduction_band_bottom_percent": {"U 5f": 69, "S 3p": 21, "Ba 5d": 5, "the rest": 5}, "shares_of_the_highest_filled_state_percent": {"U 5f": 99}, "shares_of_the_lowest_empty_state_percent": {"U 5f": 71, "S 3p": 17, "Ba 5d": 7, "U 6d": 1, "the rest": 6}}, "structure": {"cell": {"a": 7.198, "b": 13.659, "c": 6.373, "beta": 110.41}, "sites": [["Li", "2a", 0, 0, 0], ["Li", "4g", 0, 0.3918, 0], ["Ba", "4h", 0, 0.176, 0.5], ["U", "2d", 0, 0.5, 0.5], ["S", "4i", 0.2629, 0, 0.7315], ["S", "8j", 0.217, 0.3634, 0.7677]], "relaxed_in": "r²SCAN+rVV10", "starting_structure": "a calculated one from the Alexandria database"}, "ground_state": {"method": "r²SCAN+rVV10", "program": "our DFT code", "energy_above_hull_meV_per_atom": 65, "magnetic_order": "antiferromagnetic"}, "notes_on_the_results": {"notes": ["Part of U 6d lies far down, among the s bands, which pull its lower mark down to −12.0 eV, and can pull its centre too, which comes out at −4.42 eV, so neither is given as a value.", "The highest energy at which Ba 5p holds most of the states is −12.21 eV, with no empty range between that and the next filled states."]}, "run_times": {"this_property": ["Our DFT code, r²SCAN+rVV10 single point with density of states, 2 runs (24 atoms, 48 k-points, 405-point k-mesh for the density of states, spin-polarised): 3.8 to 4.9 min each on 16 vCPUs (Intel Xeon).", "Of these, the runs added for the analysis of the shells (methods run: r²SCAN+rVV10) used 78 vCPU-minutes.", "Of these, the runs added for the analysis of the band edges (methods run: r²SCAN+rVV10) used 61 vCPU-minutes.", "A calculation may also rest on runs that weren't added for it."]}}